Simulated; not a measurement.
{"formula": "Pd2AuGe4", "space_group": "R-3m", "property": "Bader charges", "method": {"name": "r²SCAN, with Bader's analysis of the density", "program": "our DFT code", "known_error": "In our tests on over 100 crystals, our DFT code's and VASP's mean charges of an element differed by 0.01 e in the median, and by about 0.3 e at most, in perchlorates, where our DFT code's match a calculation with all the electrons."}, "notes": ["Sites are numbered by element in the order of the structure's list, and are given only where an element's atoms differ by 0.05 e or more.", "A Bader charge is not an oxidation state: in a salt it's usually smaller, and in an alloy it also counts how the atoms share the space.", "Our own script averages the atoms' charges, and gives any maximum of the density on a bond between two like atoms of a non-metal or metalloid to those atoms.", "Electrons between the atoms, as in an electride, count as an atom's unless the density has a maximum there.", "The values leave out spin–orbit coupling."], "structure": {"cell": {"a": 4.033, "c": 27.095}, "sites": [["Pd", "6c", 0, 0, 0.1011], ["Au", "3a", 0, 0, 0], ["Ge", "6c", 0, 0, 0.1959], ["Ge", "6c", 0, 0, 0.3857]], "relaxed_in": "r²SCAN", "starting_structure": "a calculated one from the Alexandria database"}, "values": {"mean_charges_e": {"Pd": -0.48, "Au": -0.53, "Ge": 0.37}, "charges_of_unlike_sites_e": {"Ge1": 0.35, "Ge2": 0.4}, "mean_basin_volumes_Å3": {"Pd": 18.0, "Au": 22.2, "Ge": 17.2}}, "ground_state": {"method": "r²SCAN", "program": "our DFT code", "energy_above_hull_meV_per_atom": 109, "magnetic_order": "none"}, "run_times": {"this_property": ["Our DFT code, r²SCAN single point with Bader charges (7 atoms, 784 k-points): 45 s on 4 vCPUs (Intel Xeon)."]}}